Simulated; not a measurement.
{"property": "core-level binding energies and their shifts (XPS)", "surface": "bare TiN(100)", "species": "pyridine (pyridine), adsorbed whole. Its N is bonded to 1 Ti of the surface; 5 of its C are each bonded to 1 Ti of the surface.", "structure_from": "r²SCAN+rVV10 in our DFT code relaxed it, after a search with a learned potential. It's the lowest structure found in which the adsorbate stays whole, and its reactions, which may lead lower, weren't searched for. In that functional it lies at -1.34 eV from the clean slab and the free adsorbate.", "series": ["Core levels after adsorption of aromatic rings on bare TiN(100), changing the ring", "Core levels after adsorption of pyridine on the bare (100) faces of cubic nitrides and carbides, changing the compound", "Core levels after adsorption of pyridine on the metals, nitrides and oxides that meet in selective deposition, changing the surface"], "slab": "The slab was cut from the bulk crystal, with 4 atomic layers. The lowest 2 are held at the bulk's places. Here its cell has 52 Ti, 53 N, 5 C and 5 H in all, on 1.16 nm², which makes 0.86 of the added species per nm².", "definition": "A binding energy is the energy that takes one electron out of that atom's core shell, with the other electrons relaxed and the nuclei held, as in the main line of an X-ray photoelectron spectrum (XPS). It counts from the Fermi level. For a shift from a gas, the clean face's work function is added. A shift is this line less the other, so that a positive one is a higher binding energy. Its initial-state part is the change in the depth of the shell's Kohn–Sham level without a hole, and its final-state part is the rest, which is negative where the hole is better screened. Satellites, multiplets and vibrations are left out.", "method": "Plane-wave PAW DFT in VASP 6.6.1, in r²SCAN, RPBE and PBEsol, all on that one structure, with a cutoff of 450 eV, real-space projectors, Gaussian smearing of 0.15 eV, a Γ-centred 3×3 mesh, and the Coulomb kernel cut off across the vacuum. The PAW files are Ti_sv, N_GW, C and H. Each energy is the difference of two self-consistent total energies, with and without the hole (ΔSCF). The hole is spherical and has no spin, and the rest of the core is frozen. The runs have no spin. The electron goes to the Fermi level. Our own classical correction, for a charge and its mirror image with the calculated dipole, takes out the repulsion of the hole's periodic images. Charges are Bader's, from critic2, and count the hole's own. They're only a rough guide to a shift, since a hole makes its atom's basin swell, and the border between two atoms of one element moves easily. So a species' gain of Bader electrons overstates what the hole draws from the slab, most of all where its atom is bonded to the surface. A bond here is a distance within about 0.4 Å of the sum of two covalent radii.", "scale": "The calculation gives only differences, so each functional is made to match one measured line of each element, which no shift depends on: N 1s at 405.52 eV in NH3 gas (as given by Jana and Herbert, 2023); C 1s at 290.84 eV in CH4 gas (as given by Wang and Chong, 2025); Ti 2p3/2 at 453.8 eV from the Fermi level in titanium (as given by the X-Ray Data Booklet).", "known_errors": "Our lab check was on faces of metals, clean and with atoms or small molecules. r²SCAN missed 19 measured shifts of the substrate's own top atoms by 0.07 eV on average, or 20% of their mean size (RPBE by 0.06 eV and PBEsol by 0.06 eV), and by 0.1 at most, and had the right sign in 15 of the 15 of 0.2 eV or more. It missed 34 binding energies by 0.20 eV on average, or 0.05% (RPBE by 0.26 eV and PBEsol by 0.27 eV), and by 0.7 at most. In a change of those from one species or surface to another it missed by 0.29 eV, or 23% of the changes' mean size. That met our own marks. It had no case like this one, with such a species on this sort of substrate, so these values' errors may be larger. The scale of Ti is set in a metallic crystal, and carries over to other materials less well. On such scales r²SCAN's binding energies of gases were off from measurements by -0.1 to +0.1 eV for Sn, -1.2 to -0.3 eV for Ti, -1.1 to -0.3 eV for Cr, +0.3 to +0.4 eV for Fe and +0.2 to +0.9 eV for Co (at most 0.3%), and no other element was tested. A distance between such a line and another element's has that error too, and shifts between like compounds should be surer. On the molecules by which we chose the PAW files, r²SCAN's shifts differed on average from those of all-electron PySCF, whose whole core relaxes, by 0.04 eV for N (1%; 8 molecules; 0.02 eV in the final-state part alone), 0.05 eV for C (1%; 10 molecules; 0.03 eV in the final-state part alone) and 0.09 eV for Ti (3%; 3 molecules; 0.10 eV in the final-state part alone). In tests on Al, Cu or Ru, a line moved by 0.02 eV on average and 0.07 at most with the holes twice as far apart, at the same coverage (6 holes, in PBEsol); by 0.01 eV on average and 0.02 at most with a finer k-mesh (6 holes, in PBEsol); by 0.04 eV on average and 0.14 at most with a cutoff of 600 eV and exact projectors (6 holes, in r²SCAN). At the top of a tall species the holes' distance moved one by 0.11 eV. No thicker slab of a metal was tested. No shift of a surface species from a free molecule was checked against measurements, and such a one also has the error of the face's vacuum level. The lines are for this coverage, and include the field of the species in the other cells. In three PBEsol tests outside metals, a quarter of the coverage moved a line by 0.14 to 0.37 eV, or 14 to 27% of the species' change to the vacuum level. A line also depends on its structure: bonds 0.02 Å shorter moved one molecule's Hf 4f by 0.22 eV.", "substrate": {"about": "Its own lines are of a hole in a supercell of 128 atoms of the bulk crystal, at the slab's calculated lattice. The scales' crystals have lattices of their own, so even a pure metal's line can differ a little from the one that sets its scale.", "binding_energy_eV": {"Ti 2p3/2": {"r²SCAN": 454.73, "RPBE": 454.75, "PBEsol": 454.76}, "N 1s": {"r²SCAN": 397.22, "RPBE": 397.22, "PBEsol": 397.43}}, "clean_face's_work_function_eV": {"r²SCAN": 2.71, "RPBE": 2.63, "PBEsol": 2.91}, "work_function_with_the_species_in_r²SCAN_eV": 3.19}, "lines": [{"line": "N 1s", "atom": "N1", "which_is": "N in pyridine, bonded to 2 C, and to Ti of the surface", "atoms_like_it_with_itself": 1, "bond_lengths_ang": {"C": [1.41, 1.41], "surface Ti": [2.07]}, "height_over_the_clean_face's_outermost_heavy_atom_ang": 2.0, "binding_energy_eV": {"r²SCAN": 397.9, "RPBE": 397.84, "PBEsol": 397.94}, "shifts": [{"from": "the substrate's own line", "eV": {"r²SCAN": 0.69, "RPBE": 0.62, "PBEsol": 0.51}, "initial-state_part_in_r²SCAN_eV": -0.15, "final-state_part_in_r²SCAN_eV": 0.84}, {"from": "free pyridine's N bonded to 2 C", "eV": {"r²SCAN": -3.97, "RPBE": -4.02, "PBEsol": -3.83}, "initial-state_part_in_r²SCAN_eV": -1.01, "final-state_part_in_r²SCAN_eV": -2.96}], "in_r²SCAN": {"bader_charge_without_and_with_the_hole_e": [-1.28, -1.23], "species'_gain_of_bader_electrons_with_the_hole": 0.64, "correction_for_the_hole's_images_already_included_eV": -0.02}}, {"line": "C 1s", "atom": "C2", "which_is": "C in pyridine, bonded to H and 2 C, and to Ti of the surface", "atoms_like_it_with_itself": 1, "bond_lengths_ang": {"H": [1.09], "C": [1.48, 1.48], "surface Ti": [2.26]}, "height_over_the_clean_face's_outermost_heavy_atom_ang": 2.2, "binding_energy_eV": {"r²SCAN": 283.89, "RPBE": 283.85, "PBEsol": 283.92}, "shifts": [{"from": "free pyridine's C bonded to H and 2 C (the one at 291.01 eV in r²SCAN, 1.39 and 1.39 Å from its heavy neighbours)", "eV": {"r²SCAN": -4.42, "RPBE": -4.42, "PBEsol": -4.26}, "initial-state_part_in_r²SCAN_eV": -1.78, "final-state_part_in_r²SCAN_eV": -2.64}], "in_r²SCAN": {"bader_charge_without_and_with_the_hole_e": [-0.2, -1.18], "species'_gain_of_bader_electrons_with_the_hole": 0.64, "correction_for_the_hole's_images_already_included_eV": -0.03}}, {"line": "C 1s", "atom": "C3", "which_is": "C in pyridine, bonded to H and 2 C, and to Ti of the surface", "atoms_like_it_with_itself": 2, "bond_lengths_ang": {"H": [1.09], "C": [1.36, 1.48], "surface Ti": [2.74]}, "height_over_the_clean_face's_outermost_heavy_atom_ang": 2.4, "binding_energy_eV": {"r²SCAN": 284.47, "RPBE": 284.38, "PBEsol": 284.47}, "shifts": [{"from": "free pyridine's C bonded to H and 2 C (the mean of 2 such atoms, at 290.70 eV in r²SCAN)", "eV": {"r²SCAN": -3.53, "RPBE": -3.61, "PBEsol": -3.44}, "initial-state_part_in_r²SCAN_eV": -0.79, "final-state_part_in_r²SCAN_eV": -2.74}], "in_r²SCAN": {"bader_charge_without_and_with_the_hole_e": [-0.15, -1.27], "species'_gain_of_bader_electrons_with_the_hole": 0.71, "correction_for_the_hole's_images_already_included_eV": -0.02}}, {"line": "C 1s", "atom": "C4", "which_is": "C in pyridine, bonded to H, C and N, and to Ti of the surface", "atoms_like_it_with_itself": 2, "bond_lengths_ang": {"H": [1.09], "C": [1.36], "N": [1.41], "surface Ti": [2.68]}, "height_over_the_clean_face's_outermost_heavy_atom_ang": 2.3, "binding_energy_eV": {"r²SCAN": 285.08, "RPBE": 284.96, "PBEsol": 285.03}, "shifts": [{"from": "free pyridine's C bonded to H, N and C", "eV": {"r²SCAN": -3.55, "RPBE": -3.62, "PBEsol": -3.45}, "initial-state_part_in_r²SCAN_eV": -0.84, "final-state_part_in_r²SCAN_eV": -2.71}], "in_r²SCAN": {"bader_charge_without_and_with_the_hole_e": [0.32, -0.89], "species'_gain_of_bader_electrons_with_the_hole": 0.71, "correction_for_the_hole's_images_already_included_eV": -0.02}}, {"line": "Ti 2p3/2", "atom": "Ti5", "which_is": "surface Ti bonded to 5 N, and to 2 C of the species", "atoms_like_it_with_itself": 2, "bond_lengths_ang": {"N": [2.06, 2.11, 2.12, 2.13, 2.14], "species C": [2.68, 2.74]}, "height_over_the_clean_face's_outermost_heavy_atom_ang": -0.1, "binding_energy_eV": {"r²SCAN": 454.86, "RPBE": 454.84, "PBEsol": 454.84}, "shifts": [{"from": "the substrate's own line", "eV": {"r²SCAN": 0.13, "RPBE": 0.09, "PBEsol": 0.08}, "initial-state_part_in_r²SCAN_eV": 0.21, "final-state_part_in_r²SCAN_eV": -0.08}], "in_r²SCAN": {"bader_charge_without_and_with_the_hole_e": [1.84, 1.46], "correction_for_the_hole's_images_already_included_eV": 0.0}}, {"line": "Ti 2p3/2", "atom": "Ti6", "which_is": "surface Ti bonded to 5 N, and to C of the species", "atoms_like_it_with_itself": 1, "bond_lengths_ang": {"N": [2.1, 2.12, 2.13, 2.13, 2.2], "species C": [2.26]}, "height_over_the_clean_face's_outermost_heavy_atom_ang": 0.1, "binding_energy_eV": {"r²SCAN": 455.02, "RPBE": 454.95, "PBEsol": 454.92}, "shifts": [{"from": "the substrate's own line", "eV": {"r²SCAN": 0.29, "RPBE": 0.19, "PBEsol": 0.17}, "initial-state_part_in_r²SCAN_eV": 0.29, "final-state_part_in_r²SCAN_eV": 0.0}], "in_r²SCAN": {"bader_charge_without_and_with_the_hole_e": [1.89, 1.52], "correction_for_the_hole's_images_already_included_eV": 0.0}}, {"line": "Ti 2p3/2", "atom": "Ti7", "which_is": "surface Ti bonded to 5 N, and to N of the species", "atoms_like_it_with_itself": 1, "bond_lengths_ang": {"N": [2.12, 2.13, 2.13, 2.15, 2.21], "species N": [2.07]}, "height_over_the_clean_face's_outermost_heavy_atom_ang": 0.1, "binding_energy_eV": {"r²SCAN": 455.13, "RPBE": 455.07, "PBEsol": 455.05}, "shifts": [{"from": "the substrate's own line", "eV": {"r²SCAN": 0.4, "RPBE": 0.32, "PBEsol": 0.29}, "initial-state_part_in_r²SCAN_eV": 0.43, "final-state_part_in_r²SCAN_eV": -0.03}], "in_r²SCAN": {"bader_charge_without_and_with_the_hole_e": [1.94, 1.56], "correction_for_the_hole's_images_already_included_eV": 0.0}}], "agreement_of_the_functionals": {"shifts_whose_sign_they_agree_on": 7, "shifts_whose_sign_they_disagree_on": 0, "other_shifts_within_0.1_eV_of_zero_in_one_or_more": 1, "their_mean_span": "0.14 eV, or 7% of the shifts' mean size"}, "clean_face's_top_atoms'_binding_energies_in_r²SCAN_eV": ["N bonded to 5 Ti, 0.0 Å deep: 396.83", "Ti bonded to 5 N, 0.2 Å deep: 454.80", "N bonded to 6 Ti, 2.2 Å deep: 397.44", "Ti bonded to 6 N, 2.2 Å deep: 454.55"], "structure": {"about": "In Å, with z along the outward normal. The atoms with lines are numbered, and the rest of the species and the slab's nearest atoms follow.", "cell_ang": [[10.77, 0.0, 0.0], [0.0, 10.77, 0.0], [0.0, 0.0, 20.0]], "atoms": ["N1 0.00 0.00 0.00", "C2 0.57 -2.87 0.18", "C3 1.59 -1.82 0.38", "C4 1.29 -0.49 0.29", "Ti5 -1.78 -1.84 -2.12", "Ti6 0.69 -3.48 -1.99", "Ti7 -0.13 0.65 -1.96", "C -0.77 -2.29 0.38", "C -1.00 -0.95 0.29", "H 0.75 -3.77 0.77", "H -1.59 -2.93 0.72", "H -1.98 -0.54 0.51", "H 2.03 0.26 0.51", "H 2.59 -2.10 0.72", "N -1.79 -1.83 -4.18", "N 0.28 -1.44 -2.24", "N -3.86 -2.25 -2.04", "N -0.55 2.73 -2.06", "N 1.11 -5.56 -2.05", "N -1.39 -3.93 -2.08", "N -2.22 0.25 -2.08", "N 2.78 -3.09 -2.08", "N 1.94 1.09 -2.08", "N 0.69 -3.49 -4.18", "N -0.13 0.65 -4.16", "Ti 2.34 -1.02 -2.12", "Ti -1.35 -3.89 -4.20", "Ti -2.17 0.23 -4.19", "Ti -3.85 -2.24 -4.20", "Ti 0.28 -1.43 -4.23", "Ti -3.45 -4.32 -2.20", "Ti -0.96 -5.97 -2.20", "Ti 1.52 3.13 -2.20", "Ti 3.18 -5.15 -2.20", "Ti -4.28 -0.18 -2.20", "Ti -2.62 2.31 -2.20", "Ti 2.74 -3.07 -4.20", "Ti 1.91 1.04 -4.19"]}, "run_times": ["the ground state of a slab in VASP, in PBEsol and then RPBE and then r²SCAN (115 atoms): 3,663 s on 16 vCPUs (AMD EPYC).", "a core hole of a slab in VASP, in PBEsol and then RPBE and then r²SCAN, 7 runs (115 atoms): 1,895 to 4,569 s each on 16 vCPUs (AMD EPYC, Intel Xeon)."]}